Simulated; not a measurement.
{"formula": "HfNi9Ga2", "space_group": "P4/mmm", "property": "magnetocrystalline anisotropy and orbital moments", "method": {"name": "r²SCAN with spin–orbit coupling, in the projected form, by second variation, summed by tetrahedra, without the spins' canting", "program": "dft", "known_error": "On 20 ferromagnetic metals in our tests, given their measured structures and orders, it had the measured easy direction for 16 and the anisotropy constant within a factor of two for 10, but another order can reverse its sign. r²SCAN has no unique form for spins that can tilt. On 60 random magnets with small cells, in the DFT code but with smearing, older PAW data and coarser k-meshes, the spin–orbit part in its multicollinear form, which we trust less, differed from the projected form's by a median of 21%, and had the other sign for 6."}, "notes": ["These values belong to the calculated collinear order, which may well not be the real one, and another order would have others.", "With so heavy an element, second variation can be a third off a self-consistent result.", "The anisotropy is for 0 K, and includes the dipolar energy. We haven't tested the orbital moments against measurements.", "An element's sites are numbered as they come in the structure.", "The remaining notes are on the crystal's structure and ground state.", "r²SCAN can give a metal moments that are too large, or that the real one lacks, and can choose the wrong order."], "caution": "The crystal's structure or ground state is in some doubt; see the notes after the results.", "values": {"anisotropy_constant_MJ_per_m3": -0.1, "anisotropy_energy_meV_per_magnetic_atom": -0.023, "easy_plane_at_right_angles_to": "c", "direction_is_clear_of_the_k_point_error": true, "spin_magnetisation_T": 0.14, "orbital_moments_μB": {"spins along c": {"Hf": -0.003, "Ni2": 0.021, "Ni3": 0.019, "Ni4": 0.012}, "spins along a": {"Hf": -0.003, "Ni2": 0.019, "Ni3": 0.026, "Ni4": 0.009}}}, "structure": {"cell": {"a": 3.613, "c": 10.641}, "sites": [["Hf", "1a", 0, 0, 0], ["Ni", "1c", 0.5, 0.5, 0], ["Ni", "2e", 0, 0.5, 0.5], ["Ni", "2h", 0.5, 0.5, 0.3389], ["Ni", "4i", 0, 0.5, 0.1776], ["Ga", "2g", 0, 0, 0.3391]], "relaxed_in": "r²SCAN", "starting_structure": "a calculated one, made by putting other elements into a structure from the Materials Project or the Crystallography Open Database and relaxing it with the learned potential PET-OMat"}, "ground_state": {"method": "r²SCAN", "program": "dft", "energy_above_hull_meV_per_atom": 4, "magnetic_order": "ferromagnetic", "kind_of_order_is_decided_in_this_method": false}, "notes_on_the_results": {"notes": ["Spin–orbit coupling is added to the collinear state by second variation. In r²SCAN the spin moments within atomic spheres are Hf −0.04, Ni2 0.34, Ni3 0.34, Ni4 0.17 μB.", "The spins lie in the plane at right angles to c. Along c they cost 0.0227 meV per magnetic atom more, so K = −0.105 MJ/m³, to within about 0.034 from the k-points and how they are summed.", "In meV per magnetic atom, the energy along a less that along c is made of −0.0096 from spin–orbit coupling in second variation with smearing, −0.0126 from removing the smearing and −0.0004 from the dipolar fields between the atoms (without a sample's shape). Half the change in each element's spin–orbit energy is Hf −0.0083, Ni +0.0005, Ga −0.0011. That splits what two elements cause together equally between them, and would add up to the first part if second order were exact. The shares leave out what removing the smearing adds, so they are at best a rough guide to which element causes the anisotropy.", "Orbital moments are means over a site's atoms, projected on orthogonalised (Löwdin) atomic orbitals, in second variation, and positive where parallel to the atom's spin.", "The anisotropy field 2|K|/M would be 1.92 T, but no field, magnetic hardness or energy product is given as a value where μ₀M is under 0.2 T.", "The dipolar part is summed over the spin density of the run without spin–orbit coupling. It leaves out each atom's field on itself, taking an atom to be all the points that lie nearest to it.", "In its projected form, r²SCAN sees the spin density only along the direction that is being tested, so a tilt of the spins away from that direction has no exchange field. Symmetry lets the spins cant when they lie along some of these directions. The projected form leaves out the energy of that canting, which can exceed the whole anisotropy, and reverse its sign.", "The finest k-mesh has 2,304 points. The directions' energies are summed on it by tetrahedra, which have no smearing but converge more slowly with the k-mesh. The density, the spin and orbital moments and the elements' shares have a Gaussian smearing of 0.1 eV. The PAW data and the cutoff, of 528 eV, are the defaults of the DFT code.", "The remaining notes are on the crystal's structure and ground state.", "The magnetic order is undecided, since the lowest states are too close to rank with confidence."]}, "run_times": {"this_property": ["r²SCAN single point (12 atoms, 288 k-points, spin-polarised): 27 s on 8 vCPUs (Intel Xeon).", "NumPy and SciPy, dipolar sum over the spin density: 6 s on 8 vCPUs (Intel Xeon).", "r²SCAN single point with force-theorem magnetic anisotropy, continued from the converged state (12 atoms, 288 k-points, 2,304-point k-mesh for the non-self-consistent bands, spin-polarised): 4.6 min on 8 vCPUs (Intel Xeon).", "Together these used 41 vCPU-minutes."]}}